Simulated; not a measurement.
{"formula": "Sc5CuGa4", "space_group": "P4/mmm", "property": "relaxed structure and formation energy", "method": {"name": "r²SCAN", "program": "dft", "known_error": "On alloys and other crystals with few anions or none in our tests, it missed measured formation enthalpies by 0.05 eV per atom and volumes by 1.5% on average. Its competing phases and elements may have used any of our builds. Put on one zero, their energies agreed within 0.13 meV per atom in nine of ten, but about one magnetic run in fifty ended in another state."}, "notes": ["A learned potential took the relaxation's first steps, and DFT finished it. No distortion of lower symmetry was looked for, except any that an order of spins or orbitals brings, so the crystal may be unstable against one.", "The hull is built from a list of measured and predicted phases of these elements, in the same method. Most of those were relaxed by a learned potential and then loosely by DFT, which in a few left the potential's cell as it was.", "In our tests the cohesive energies of 22 transition metals missed by 0.4 eV per atom on average, and a compound carries its elements' errors in proportion.", "The states at the Fermi level are averaged over about 0.1 eV.", "A label such as Sc1 counts that element's sites, in the structure's order.", "The formation energy is relative to hcp Sc (ferromagnetic in r²SCAN, unlike the real metal; the moments lower that metal by about 40 meV per Sc atom), fcc Cu and α-Ga.", "Our list of phases has no other structure of this formula, so none was compared."], "values": {"formation_energy_eV_per_atom": -0.567, "energy_above_hull_meV_per_atom": 59, "cohesive_energy_eV_per_atom": 4.11, "band_gap_eV": 0.0, "states_at_fermi_level_per_eV_per_atom": 0.56, "unenhanced_sommerfeld_coefficient_mJ_per_K2_per_mol_of_atoms": 1.31, "density_g_per_cm3": 5.14, "volume_Å3_per_atom": 18.32, "magnetic_order": "none", "dimensions_of_bonding": 3, "is_polar": false, "nearest_neighbours_Å": {"Sc–Cu": 2.79, "Sc–Ga": 2.88}, "neighbours": {"Sc1": "8 Ga at 2.91 Å and 6 Sc (4 at 3.22 and 2 at 3.63 Å)", "Sc2": "8 Ga at 2.91 Å and 6 Sc (4 at 3.22, 1 at 3.59 and 1 at 3.63 Å)", "Sc3": "4 Cu at 2.79 Å, 4 Ga at 2.88 Å and 6 Sc (5 at 3.22 and 1 at 3.59 Å)", "Cu": "8 Sc at 2.79 Å and 4 Cu at 3.22 Å", "Ga1": "8 Sc at 2.91 Å and 4 Ga at 3.22 Å", "Ga2": "8 Sc (4 at 2.88 and 4 at 2.91 Å) and 4 Ga at 3.22 Å"}, "shortest_distances_of_other_pairs_Å": {"Cu–Ga": 3.38}, "lowest_mixture_of_other_formulas": [{"formula": "Sc3Ga2", "space_group": "I4/mcm", "share_of_atoms": 0.5, "formation_energy_eV_per_atom": -0.643, "structure_is_from": "the Materials Project"}, {"formula": "ScCuGa", "space_group": "Imm2", "share_of_atoms": 0.3, "formation_energy_eV_per_atom": -0.561, "structure_is_from": "Alexandria"}, {"formula": "ScGa", "space_group": "Cmcm", "share_of_atoms": 0.2, "formation_energy_eV_per_atom": -0.683, "structure_is_from": "the Materials Project"}], "energy_above_that_mixture_meV_per_atom": 59}, "structure": {"cell": {"a": 3.221, "c": 17.657}, "sites": [["Sc", "1a", 0, 0, 0], ["Sc", "2g", 0, 0, 0.2057], ["Sc", "2g", 0, 0, 0.4088], ["Cu", "1d", 0.5, 0.5, 0.5], ["Ga", "2h", 0.5, 0.5, 0.1029], ["Ga", "2h", 0.5, 0.5, 0.3086]], "relaxed_in": "r²SCAN", "before_relaxation": {"source": "a calculated one from the Alexandria database", "space_group": "P4/mmm", "cell": {"a": 3.229, "c": 17.912}, "sites": [["Sc", "1a", 0, 0, 0], ["Sc", "2g", 0, 0, 0.205], ["Sc", "2g", 0, 0, 0.4085], ["Cu", "1d", 0.5, 0.5, 0.5], ["Ga", "2h", 0.5, 0.5, 0.1026], ["Ga", "2h", 0.5, 0.5, 0.308]]}}, "notes_on_the_results": {"notes": ["The relaxed crystal is itself among the listed phases, one from Alexandria.", "No lower state came from starting with parallel or opposed spins. The first, coarse run had moments, which died in the relaxation."]}, "run_times": {"relaxation_and_ground_state": ["The learned potential PET-MAD, first guess at the structure, which DFT may not use (10 atoms): 12 s on 4 vCPUs (AMD EPYC).", "r²SCAN single point, 8 runs (10 atoms): from 9 s (196 k-points, light settings) to 27 s (196 k-points, spin-polarised, light settings) on 4 vCPUs (AMD EPYC), summing to 2.4 min.", "r²SCAN single point, 4 runs (20 atoms, spin-polarised, light settings): from 13 s to 22 s (both of those: 98 k-points) on 16 vCPUs (AMD EPYC), summing to 70 s.", "r²SCAN relaxation, 2 runs (10 atoms, 256 k-points, spin-polarised, 5 steps): 29 to 32 s each on 16 vCPUs (AMD EPYC).", "r²SCAN single point with band energies (10 atoms, 288 k-points, bands at 145 k-points): 6 s on 16 vCPUs (AMD EPYC).", "Together these used 47 vCPU-minutes."]}}